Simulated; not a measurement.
{"formula": "Sr3Ir2O7", "space_group": "I4/mmm", "property": "electric field gradients and quadrupole couplings", "method": {"name": "r²SCAN", "program": "dft", "known_error": "These runs use the DFT code's usual PAW data, as the ground state did."}, "notes": ["The gradients are for atoms at rest. Vzz is the tensor's principal value of largest size. A coupling is the size of eQVzz/h, for the isotope's tabulated quadrupole moment Q (Stone, IAEA, INDC(NDS)-0833, 2021). A site's number counts its element's sites in the structure's order.", "Spin–orbit coupling is left out, which can move the gradients at and beside Ir. In our tests it moved some heavy elements' by next to nothing, and Bi's in Bi₂Se₃ by over half.", "The gradients are those of the magnetic state, whose order, uneven filling of the orbitals or slight distortion can give a site a gradient or an asymmetry that the structure's symmetry forbids. Where it makes a site's atoms differ, the largest is given. An NQR line leaves out the hyperfine field of that order, which would split it.", "The gradient at Ir depends on how its open d shell is filled, which spin–orbit coupling, left out here, can change. In our tests on four salts of Fe with nearly degenerate d orbitals, the splittings were mostly 1.6 to 3 times too large.", "The remaining notes are on the crystal's structure and ground state.", "Without a U, r²SCAN can turn an insulating oxide or halide with moments into a metal.", "r²SCAN can give a metal moments that are too large, or that the real one lacks, and can choose the wrong order."], "caution": "Some of these results are doubtful; see the notes after them.", "structure": {"cell": {"a": 3.925, "c": 20.625}, "sites": [["Sr", "2a", 0, 0, 0], ["Sr", "4e", 0, 0, 0.1849], ["Ir", "4e", 0, 0, 0.4005], ["O", "2b", 0, 0, 0.5], ["O", "4e", 0, 0, 0.3026], ["O", "8g", 0, 0.5, 0.0967]], "relaxed_in": "r²SCAN", "starting_structure": "a calculated one from the Materials Project"}, "values": {"sites": {"Sr1": {"Vzz_1e21_V_per_m2": 2.37, "asymmetry": 0.0, "isotope": "87Sr", "quadrupole_coupling_size_MHz": 17.5, "highest_NQR_line_MHz": 2.92}, "Sr2": {"Vzz_1e21_V_per_m2": -4.1, "asymmetry": 0.0, "isotope": "87Sr", "quadrupole_coupling_size_MHz": 30.2, "highest_NQR_line_MHz": 5.04}, "Ir": {"Vzz_1e21_V_per_m2": -5.31, "asymmetry": 0.0, "Vzz_axis": "along c (towards a neighbouring O)", "isotope": "191Ir", "quadrupole_coupling_size_MHz": 105, "highest_NQR_line_MHz": 52.4}, "O1": {"Vzz_1e21_V_per_m2": 14.7, "asymmetry": 0.0, "isotope": "17O", "quadrupole_coupling_size_MHz": 9.08, "highest_NQR_line_MHz": 2.72}, "O2": {"Vzz_1e21_V_per_m2": 10.1, "asymmetry": 0.0, "isotope": "17O", "quadrupole_coupling_size_MHz": 6.25, "highest_NQR_line_MHz": 1.87}, "O3": {"Vzz_1e21_V_per_m2": 13.5, "asymmetry": 0.04, "isotope": "17O", "quadrupole_coupling_size_MHz": 8.38, "highest_NQR_line_MHz": 2.51}}}, "ground_state": {"method": "r²SCAN", "program": "dft", "energy_above_hull_meV_per_atom": 66, "magnetic_order": "antiferromagnetic", "kind_of_order_is_decided_in_this_method": false}, "notes_on_the_results": {"notes": ["At Ir, a coarser mesh of k-points changes the gradient by 11%.", "By Löwdin's projections in the DFT code, Ir's d orbitals hold 7.01 electrons, and dxy + dx²−y² − (dxz + dyz)/2 − dz² is −0.11, with z along the axis of Vzz. These counts move charge from anions to cations, so they compare only between sites with like neighbours, and to about 0.03 electron. A positive imbalance makes Vzz more positive, but uneven p orbitals, which aren't counted, often outweigh it.", "The gradient at Ir is less sure than the known error says.", "At Sr1, Sr2, O1, O2 and O3, a coarser mesh of k-points may change the gradient by up to a quarter, or by 0.04 × 10²¹ V/m² where it is small.", "The remaining notes are on the crystal's structure and ground state.", "The crystal's relaxation began in space group C2/m with 12 atoms in the primitive cell, and ended within 0.03 Å of the higher symmetry of space group I4/mmm.", "Another structure of this formula, one from the Materials Project in space group Ccce, lies 36 meV per atom below the crystal.", "The magnetic order is undecided, since the lowest states are too close to rank with confidence."]}, "run_times": {"this_property": ["r²SCAN single point with electric field gradients (12 atoms, 1,152 k-points, spin-polarised): 2.0 min on 4 vCPUs (Intel Xeon).", "r²SCAN single point with electric field gradients on a coarser k-mesh as a check (12 atoms, 675 k-points, spin-polarised): 87 s on 4 vCPUs (Intel Xeon).", "r²SCAN single point (12 atoms, 675 k-points, spin-polarised): 35 s on 16 vCPUs (AMD EPYC).", "Together these used 23 vCPU-minutes."]}}